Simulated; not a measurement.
{"formula": "FeO", "space_group": "C2/m", "property": "the band gap in the modified Becke–Johnson potential, a semilocal stand-in for a hybrid", "method": {"name": "the mBJ potential, starting from the crystal as relaxed in r²SCAN+U (U = 2.5 eV on Fe)", "program": "VASP 6.6.1", "run_in": "mBJ", "in_general": "Tran and Blaha's potential (2009) is made for gaps. It is self-consistent on the ground state's structure and magnetic order, without spin–orbit coupling. In our tests against measured gaps, it erred by 0.2 eV without bias for 29 common s–p semiconductors, where r²SCAN was 0.55 too low. mBJ averaged 0.7 too low for wide-gap insulators, 0.4 for empty d shells and 1.3 for copper(I). Open d shells can be far off. VASP gives the potential and its levels, and our own scripts find the band edges.", "caveats": ["The authors of mBJ fitted its two parameters to the measured band gaps of 23 solids, and this crystal may have been among them.", "Real wüstite lacks some of its Fe. This is ideal FeO, starting from the slightly rhombohedral cell that was measured at 10 K."]}, "structure": {"cell": {"a": 5.113, "b": 3.202, "c": 3.185, "beta": 127.23}, "sites": [["Fe", "2a", 0, 0, 0], ["O", "2d", 0, 0.5, 0.5]], "relaxed_in": "r²SCAN+U (U = 2.5 eV on Fe)", "starting_structure": "a measured one from the Crystallography Open Database"}, "values": {"band_gap_in_mBJ_in_eV": 2.22, "excess_of_the_least_direct_gap_over_the_band_gap_in_mBJ_in_eV": 0.19}, "notes_on_the_results": {"notes": ["Band gap in mBJ, by VASP, on the structure and in the magnetic order that r²SCAN+U gave: 2.22 eV, indirect. The least direct gap is 2.41 eV. That is in the zone of the magnetic cell, which is twice as large as the crystal's primitive cell and folds its bands. It has no U, but was started by a run in r²SCAN with one, in the ground state's filling of the d orbitals, and kept that filling.", "The potential's strength c, which follows from the cell's mean of |∇ρ|/ρ, is 1.40. Becke and Johnson's own potential has c = 1.", "Band gap in r²SCAN+U itself, by our DFT code in the ground state: 1.77 eV, indirect.", "Moments within atomic spheres in mBJ: Fe 3.40 μB (r²SCAN+U has 3.37)."]}, "run_times": {"this_calculation": ["VASP, mBJ ground state and band-edge search, including its r²SCAN+U start (4 atoms, 240 k-points, spin-polarised): 2.9 min on 16 vCPUs (AMD EPYC)."]}}